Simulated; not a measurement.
{"formula": "Ba2YNpS6", "space_group": "P2_1/c", "property": "effective masses", "method": {"name": "r²SCAN+rVV10 without spin–orbit coupling or phonons, as the bare bands' conductivity masses, averaged over each edge's carriers at 300 K", "program": "The DFT code and BoltzTraP2 26.3.1"}, "notes": ["A carrier's mass is the harmonic mean over directions.", "The distance to the next band is the least at one k-point, among the states within 0.1 eV of the edge.", "The moments are held in their order, which a real crystal may have lost at 300 K. Another order, even of nearly the same energy, can halve or double a heavy mass.", "Values are capped at 50 mₑ. A heavier mass is only rough, and the interpolation's noise can make it far too light.", "In reality an actinide's 5f bands are much changed by spin–orbit coupling and by correlation, which are left out, so the figures for any edge that is made of them are only a rough guide.", "The remaining notes are on the crystal's structure and ground state.", "A partly filled 5f shell has several states in r²SCAN, and a calculation can end in one that is up to 0.1 eV per atom above the lowest, with another gap and another ranking of the magnetic orders.", "The ground state's moments on neptunium are the spins alone, without the orbital moments that spin–orbit coupling brings. The real moments on neptunium, and their order, may be quite different, or they may vanish.", "r²SCAN puts the filled 5f levels of neptunium too high and the empty ones too low, so the real gap may be much wider than r²SCAN's.", "r²SCAN+rVV10 can choose the wrong magnetic order, or give one to a crystal that really has none."], "caution": "Some of these results are doubtful; see the notes after them.", "values": {"electron_mass_mₑ": 2.9, "electron_masses_by_direction_mₑ": {"at 5° from the normal to the ab plane": 1.1, "at 5° from a": 12, "along b": "over 50"}, "electron_density_of_states_mass_mₑ": 4.7, "effective_density_of_conduction_states_at_300_K_per_cm3": 2.6e+20, "distance_to_the_next_conduction_band_of_its_spin_eV": 0.0, "hole_mass_mₑ": 10, "hole_masses_by_direction_mₑ": {"at 4° from [10−1]": 5.7, "at 23° from the normal to the bc plane": 9.1, "along b": "over 50"}, "hole_density_of_states_mass_mₑ": 6.2, "effective_density_of_valence_states_at_300_K_per_cm3": 3.9e+20, "distance_to_the_next_valence_band_of_its_spin_eV": 0.0}, "structure": {"cell": {"a": 7.124, "b": 7.414, "c": 12.494, "beta": 124.72}, "sites": [["Ba", "4e", 0.2665, 0.0625, 0.7496], ["Y", "2a", 0, 0, 0], ["Np", "2d", 0.5, 0, 0.5], ["S", "4e", 0.1723, 0.0157, 0.2549], ["S", "4e", 0.2473, 0.6976, 0.0415], ["S", "4e", 0.349, 0.2072, 0.0439]], "relaxed_in": "r²SCAN+rVV10", "starting_structure": "a calculated one from the Alexandria database"}, "ground_state": {"method": "r²SCAN+rVV10", "program": "dft", "energy_above_hull_meV_per_atom": 52, "magnetic_order": "antiferromagnetic"}, "notes_on_the_results": {"notes": ["Electrons: 1.05 mₑ at 5° from the normal to the ab plane, 12.0 at 5° from a and 100 along b, with a harmonic mean of 2.88. Their density-of-states mass, with all bands and valleys, is 4.74 mₑ. At the edge's own wavevector, the next band of its spin lies 0.03 eV higher. Among the states within 0.1 eV of the edge, that vertical distance falls to zero.", "Holes: 5.67 mₑ at 4° from [10−1], 9.07 at 23° from the normal to the bc plane and 74 along b, with a harmonic mean of 9.99. Their density-of-states mass, with all bands and valleys, is 6.20 mₑ. At the edge's own wavevector, the next band of its spin lies 0.03 eV lower. Among the states within 0.1 eV of the edge, that vertical distance falls to zero.", "The gap of these bands, 0.78 eV, is well under HSE06's, 1.74, so their edges may be other states than the real ones, or have other shapes.", "The magnetic cell is twice as large as the crystal's primitive cell. That folds the bands, so the next band can be the same one, brought from another wavevector."], "on_the_method": {"known_error": "We have no test on magnets or on bands as narrow as its holes', whose masses depend strongly on the functional, and whose real carriers often hop as small polarons."}}, "run_times": {"this_property": ["r²SCAN+rVV10 single point with band energies, 9 runs (40 atoms, 48 k-points, spin-polarised): from 8.9 min (bands at 30 k-points) to 41 min (bands at 160 k-points) on 16 vCPUs, summing to 3.8 h.", "BoltzTraP2, band interpolation and Boltzmann transport (40 atoms, 30 bands, 412 irreducible k-points): 9 s on 4 vCPUs (AMD EPYC).", "Together these used 61 vCPU-hours."]}}